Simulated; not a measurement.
{"formula": "MgRh3B", "space_group": "Imm2", "property": "magnetic ground state among collinear orders", "method": {"name": "r²SCAN", "program": "dft", "known_error": "On metals with no moment on V to Ni or in an f shell in our tests, it told rightly whether a magnet has a net moment or is an antiferromagnet in 4 of 7, gave moments to 7 of 18 that have no magnetic order, and made weak magnets' moments several times too large. Its competing phases and elements may have used any of our builds. Put on one zero, their energies agreed within 0.13 meV per atom in nine of ten, but about one magnetic run in fifty ended in another state."}, "notes": ["The moments are spins alone, and a site's is that within a sphere whose radius is about 0.4 of its atom's shortest bond.", "A label such as Rh1 counts that element's sites, in the structure's order."], "caution": "Some of these results are doubtful; see the notes after them.", "structure": {"cell": {"a": 2.815, "b": 5.434, "c": 8.617}, "sites": [["Mg", "2a", 0, 0, 0], ["Rh", "2a", 0, 0, 0.4548], ["Rh", "4d", 0, 0.2592, 0.7285], ["B", "2b", 0, 0.5, 0.1487]], "relaxed_in": "r²SCAN", "starting_structure": "a calculated one from the Alexandria database"}, "values": {"magnetic_order": "ferromagnetic", "kind_of_order_is_decided_in_this_method": true, "net_moment_μB_per_formula_unit": 0.46, "magnetisation_T": 0.081, "site_moments_μB": {"Rh1": 0.23, "Rh2": 0.1}, "spin_polarisation_at_fermi_level_percent": -4, "list_of_orders": [{"order": "parallel spins", "energy_meV_per_magnetic_atom": 0}, {"order": "no moments", "energy_meV_per_magnetic_atom": 7.4}]}, "ground_state": {"method": "r²SCAN", "program": "dft", "energy_above_hull_meV_per_atom": 72}, "notes_on_the_results": {"notes": ["By their coarse meshes of k-points, the list's energies can be several meV off.", "The polarisation is averaged over about 0.1 eV, and is negative since it favours the minority spin.", "DFT often gives a metal weak moments that the real one lacks, so this one's may not be real.", "This is the lowest state found from six collinear starts. The list's distances and energies, per magnetic atom, are from rougher runs with fewer k-points, on the structure relaxed from parallel spins. With the two compared states relaxed and with the full k-points, the best other state lies 4.7 meV per magnetic atom higher. The atoms that count as magnetic here are 1/3 of the Rh."]}}